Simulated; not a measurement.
{"formula": "CuMnFe4O8", "space_group": "F-43m", "property": "relaxed structure and formation energy", "method": {"name": "r²SCAN+U (U = 1.7 eV on Mn and 2.5 eV on Fe)", "program": "dft", "known_error": "On oxides and halides with a U in our tests, it missed measured formation enthalpies by 0.03 eV per atom and volumes by 1% on average. Its competing phases and elements may have used any of our builds. Put on one zero, their energies agreed within 0.13 meV per atom in nine of ten, but about one magnetic run in fifty ended in another state."}, "notes": ["A learned potential took the relaxation's first steps, and DFT finished it. No distortion of lower symmetry was looked for, except any that an order of spins or orbitals brings, so the crystal may be unstable against one.", "The hull is built from a list of measured and predicted phases of these elements, in the same method. Most of those were relaxed by a learned potential and then loosely by DFT, which in a few left the potential's cell as it was.", "The energies of the metals with a U, and of O₂, F₂ and Cl₂, each have a shift that is fitted to measured formation enthalpies.", "A label such as O1 counts that element's sites, in the structure's order.", "The formation energy is relative to fcc Cu, Mn's fitted energy, Fe's fitted energy and O₂'s fitted energy.", "Our list of phases has no other structure of this formula, so none was compared.", "The relaxed crystal is itself among the listed phases, one from the Materials Project.", "r²SCAN binds monovalent Cu in oxides too weakly against divalent Cu and the metal, by about 0.1 eV for each Cu atom in our test against measurement. So it makes Cu₂O unstable against CuO and Cu, though the real one is stable.", "r²SCAN+U can choose the wrong magnetic order, or give one to a crystal that really has none."], "caution": "Some of these results are doubtful; see the notes after them.", "structure": {"cell": {"a": 8.482}, "sites": [["Cu", "4a", 0, 0, 0], ["Mn", "4c", 0.25, 0.25, 0.25], ["Fe", "16e", 0.6248, 0.6248, 0.6248], ["O", "16e", 0.3863, 0.3863, 0.3863], ["O", "16e", 0.8652, 0.8652, 0.8652]], "relaxed_in": "r²SCAN+U (U = 1.7 eV on Mn and 2.5 eV on Fe)", "before_relaxation": {"source": "a calculated one from the Materials Project", "space_group": "F-43m", "cell": {"a": 8.602}, "sites": [["Cu", "4a", 0, 0, 0], ["Mn", "4c", 0.25, 0.25, 0.25], ["Fe", "16e", 0.6249, 0.6249, 0.6249], ["O", "16e", 0.3883, 0.3883, 0.3883], ["O", "16e", 0.8644, 0.8644, 0.8644]]}}, "values": {"formation_energy_eV_per_atom": -1.587, "energy_above_hull_meV_per_atom": 59, "band_gap_eV": 0.0, "states_at_fermi_level_per_eV_per_atom": 0.07, "unenhanced_sommerfeld_coefficient_mJ_per_K2_per_mol_of_atoms": 0.17, "density_g_per_cm3": 5.11, "volume_Å3_per_atom": 10.9, "magnetic_order": "ferrimagnetic", "kind_of_order_is_decided_in_this_method": true, "net_moment_μB_per_formula_unit": 14.01, "dimensions_of_bonding": 3, "is_polar": null, "nearest_neighbours_Å": {"Cu–O": 1.98, "Mn–O": 2.0, "Fe–O": 2.03}, "neighbours": {"Cu": "4 O at 1.98 Å [CuO₄ tetrahedron]", "Mn": "4 O at 2.00 Å [MnO₄ tetrahedron]", "Fe": "6 O (3 at 2.03 and 3 at 2.04 Å) [FeO₆ octahedron, angles 85 to 95°]", "O1": "1 Mn at 2.00 Å and 3 Fe at 2.03 Å", "O2": "1 Cu at 1.98 Å and 3 Fe at 2.04 Å"}, "shortest_distances_of_other_pairs_Å": {"Fe–Fe": 2.99, "Mn–Fe": 3.52, "Cu–Fe": 3.52, "Cu–Mn": 3.67}, "lowest_mixture_of_other_formulas": [{"formula": "Fe2O3", "space_group": "R-3c", "share_of_atoms": 0.714, "formation_energy_eV_per_atom": -1.703, "structure_is_from": "the Materials Project"}, {"formula": "CuMnO2", "space_group": "C2/m", "share_of_atoms": 0.286, "formation_energy_eV_per_atom": -1.501, "structure_is_from": "the Materials Project"}], "energy_above_that_mixture_meV_per_atom": 59}, "notes_on_the_results": {"notes": ["The states at the Fermi level are averaged over about 0.1 eV. Its bands overlap so little that this average may be what gives it most of them, so they and the Sommerfeld coefficient are only rough.", "Through its 4 O, Cu shares corners with 12 Fe. Through its 4 O, Mn shares corners with 12 Fe. Through its 6 O, Fe shares edges with 6 Fe, and corners with 3 Cu and 3 Mn.", "In its magnetic order, a distortion strains the crystal by up to 0.6% and shifts atoms by up to 0.04 Å, which is averaged out in the structure that is given. Before that averaging, Cu has 4 O (1 at 1.90 and 3 at 2.01 Å); 1/4 of Fe has 6 O (3 at 2.03 and 3 at 2.04 Å) and 3/4 has 6 O (5 at 2.03 and 1 at 2.07 Å).", "Occupations of the d shells' natural orbitals, out of 1 for each spin, with U = 2.5 eV on Fe and 1.7 eV on Mn: Mn, majority 0.99 × 2, 0.97 × 3 and minority 0.09 × 3, 0.04 × 2; Fe, majority 1.00 × 3, 0.99 × 2 and minority 0.28, 0.27, 0.09, 0.08 × 2.", "The electrons with a U may settle in several states, and this is the lowest that a search found in this cell.", "It has no gap, as the valence and conduction bands overlap, by at least 0.06 eV.", "The crystal comes out as a metal with its U, which suits insulators: a U favours moments, and an order of charges or orbitals that would open a gap can be missed.", "The search for the ground state has two passes, and its times and messages cover both. That descent is used where it ends clearly lower. The competing phases had no such descent, so a magnetic one may have a lower state too, which would raise the crystal against it.", "The filling of the orbitals can lower the symmetry, and so split sites and k-points that would be equivalent. The space group, polarity and names of k-points here are those of the structure with any slight distortion averaged out. To within 0.01 Å, the relaxed atoms themselves have the space group R3m."]}, "run_times": {"relaxation_and_ground_state": ["The learned potential PET-OMat, first guess at the structure, which DFT may not use (14 atoms): 8 s on 4 vCPUs (Intel Xeon).", "r²SCAN+U single point, 8 runs (14 atoms, spin-polarised): from 28 s (4×4×4 k-mesh) to 90 s (9×9×9 k-mesh) on 4 vCPUs (AMD EPYC), summing to 6.5 min.", "r²SCAN+U search for the lowest filling of the orbitals, 3 runs (14 atoms, 16 k-points, spin-polarised, light settings): 9 to 45 s each on 4 vCPUs, summing to 72 s.", "r²SCAN+U search for the lowest filling of the orbitals (14 atoms, 16 k-points, spin-polarised, light settings): 11 s on 16 vCPUs (Intel Xeon).", "r²SCAN+U single point, 9 runs (14 atoms, spin-polarised): from 11 s (4×4×4 k-mesh, light settings) to 41 s (6×6×6 k-mesh, light settings) on 4 vCPUs (AMD EPYC), summing to 3.9 min.", "r²SCAN+U single point, 4 runs (spin-polarised): from 23 s to 44 s (both of those: 28 atoms, 108 k-points, light settings) on 16 vCPUs (AMD EPYC), summing to 1.9 min.", "r²SCAN+U relaxation, 3 runs (14 atoms, spin-polarised): from 43 s (6×6×6 k-mesh, 4 steps) to 4.9 min (7×7×7 k-mesh, 13 steps) on 16 vCPUs, summing to 6.4 min.", "r²SCAN+U relaxation, 2 runs (spin-polarised): 24 s (14 atoms, 6×6×6 k-mesh, 6 steps) and 57 s (28 atoms, 64 k-points, 7 steps) on 16 vCPUs (AMD EPYC).", "r²SCAN+U search for the lowest filling of the orbitals (14 atoms, 4×4×4 k-mesh, spin-polarised): 15 s on 4 vCPUs (Intel Xeon).", "r²SCAN+U relaxation, 10 runs (spin-polarised): from 27 s (14 atoms, 6×6×6 k-mesh, 5 steps) to 91 s (14 atoms, 6×6×6 k-mesh, 6 steps) on 16 vCPUs (Intel Xeon), summing to 9.2 min.", "r²SCAN+U single point, 2 runs (14 atoms, 4×4×4 k-mesh, spin-polarised): 20 to 40 s each on 4 vCPUs (Intel Xeon).", "r²SCAN+U single point, 27 runs (spin-polarised): from 9 s (14 atoms, 50 k-points, light settings) to 42 s (14 atoms, 6×6×6 k-mesh, light settings) on 16 vCPUs (Intel Xeon), summing to 8.1 min.", "r²SCAN+U single point with band energies, 3 runs (14 atoms, 676 k-points, spin-polarised): from 20 s (bands at 13 k-points) to 3.1 min (bands at 162 k-points) on 16 vCPUs (Intel Xeon), summing to 5.0 min.", "Together these used 9.4 vCPU-hours."]}}